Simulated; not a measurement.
{"formula": "Pd2In2O7", "space_group": "Fd-3m", "property": "refractive index and optical absorption", "method": {"name": "r²SCAN by independent particles, moved to HSE06's gap, without excitons, local fields, phonons or spin–orbit coupling", "program": "dft", "known_error": "In our tests on 54 crystals with direct gaps over 1.2 eV, it missed the refractive index measured below the gap by 3% on average, while Abbe numbers were about a quarter too high, and absorption near the edge was often only half the measured."}, "notes": ["If this gap lies between the filled and the empty d levels of Pd, excitations within that shell can absorb light far below it.", "The onsets share the error of HSE06's gap. We have no test on such crystals, and in our tests on nine compounds of Pd, Pt or Ir without moments, none an oxide, fluoride or chloride, HSE06 missed the measured gap by 0.3 eV on average, either way.", "The remaining notes are on the crystal's structure and ground state.", "The gap of an oxide of Zn, Cd, In or tetravalent Sn in r²SCAN is often half the real one."], "values": {"refractive_index_at_long_wavelengths": 2.63, "electronic_permittivity": 6.9, "refractive_index_at_589_nm": 2.8, "abbe_number": 12, "onset_of_direct_absorption_at_1_per_μm_eV": 3.54, "onset_above_band_gap_eV": 0.21, "onset_of_direct_absorption_at_10_per_μm_eV": 3.69, "direct_absorption_at_589_nm_per_μm": 0, "efficiency_of_an_ideal_solar_cell_0.5_μm_thick_by_direct_absorption_percent": 1.2}, "structure": {"origin_choice": 2, "cell": {"a": 9.943}, "sites": [["Pd", "16c", 0, 0, 0], ["In", "16d", 0.5, 0.5, 0.5], ["O", "8b", 0.375, 0.375, 0.375], ["O", "48f", 0.3413, 0.125, 0.125]], "relaxed_in": "r²SCAN", "starting_structure": "a calculated one from the Alexandria database"}, "ground_state": {"method": "r²SCAN", "program": "dft", "energy_above_hull_meV_per_atom": 0, "magnetic_order": "none"}, "notes_on_the_results": {"notes": ["Every transition is moved up by 1.21 eV, which makes the least direct gap 3.33 eV, as in HSE06. That is also its band gap.", "The transition across r²SCAN's least direct gap, at Γ, is forbidden or nearly so: its Kane energy 2|p|²/m is under 0.01 eV. The first transition at that point whose mean Kane energy is 1 eV or more lies 0.78 eV higher.", "Up to 10 eV, the mean ε₂, smoothed, has peaks of 14 at 4.7 eV, 15 at 5.2 eV, 3.0 at 7.7 eV and 2.4 at 9.6 eV."]}, "run_times": {"this_property": ["HSE06 single point (22 atoms, 4×4×4 k-mesh): 22 s on 16 vCPUs (AMD EPYC).", "r²SCAN single point with independent-particle optics, 2 runs (22 atoms, 4×4×4 k-mesh): 13 s (1 k-point for the optics, 50 empty bands) and 3.7 min (78 empty bands) on 4 vCPUs (AMD EPYC).", "Together these used 21 vCPU-minutes."]}}